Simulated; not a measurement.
{"formula": "CaFeAmO4", "space_group": "Cmc2_1", "property": "refractive index and optical absorption", "method": {"name": "r²SCAN+U by independent particles, moved to HSE06's gap, without excitons, local fields, phonons or spin–orbit coupling", "program": "dft", "known_error": "In our test on PbTe, whose gap spin–orbit coupling nearly closes, this method falsely made it a solar cell of 28% efficiency."}, "notes": ["Spin–orbit coupling, which is left out, splits a partly filled f shell, and may change the gap and this spectrum markedly.", "HSE06 can hold up moments and open a false gap in a compound that is really a metal, as many with one d electron or a mixed valence are.", "The onsets share the error of HSE06's gap. We have no test on such magnets, and in our tests on four magnetic dioxides of actinides HSE06 missed the measured gap by 0.3 eV on average.", "The remaining notes are on the crystal's structure and ground state.", "Nearly all the compounds of Am from which the hull is built are copies of like elements' compounds, so a missing competing phase is likelier than usual.", "A partly filled 5f shell has several states in r²SCAN, and a calculation can end in one that is up to 0.1 eV per atom above the lowest, with another gap and another ranking of the magnetic orders. In our tests against measurement, r²SCAN bound trivalent americium too weakly, by about 0.8 eV for each Am atom, and tetravalent by 0.4. So it can make americium divalent where it really isn't.", "The ground state's moments on americium are the spins alone, without the orbital moments that spin–orbit coupling brings. In trivalent americium, the usual kind, the orbital moment cancels the spin, so americium may really have no moment.", "r²SCAN puts the filled 5f levels of americium too high and the empty ones too low, so the real gap may be much wider than r²SCAN's, as it was by 1.5 to 2 eV in our tests of three dioxides.", "The ground state's two gaps alone don't show whether spin–orbit coupling has inverted the bands.", "With spin–orbit coupling a gap in r²SCAN+U is usually too narrow, unless the bands are inverted, so it needn't be nearer the real one than the gap without.", "r²SCAN+U can choose the wrong magnetic order, or give one to a crystal that really has none."], "caution": "Some of these results are doubtful; see the notes after them.", "structure": {"cell": {"a": 5.408, "b": 11.859, "c": 5.594}, "sites": [["Ca", "4a", 0, 0.1043, 0], ["Fe", "4a", 0, 0.2459, 0.4806], ["Am", "4a", 0, 0.3884, 0.9617], ["O", "4a", 0, 0.0795, 0.4144], ["O", "4a", 0, 0.4251, 0.5569], ["O", "8b", 0.2486, 0.2285, 0.7352]], "relaxed_in": "r²SCAN+U (U = 2.5 eV on Fe)", "starting_structure": "a guess, made by putting other elements into another crystal's structure, with its cell estimated from like compounds, by learned potentials and a fit to DFT's volumes"}, "values": {"refractive_index_at_long_wavelengths": 2.13, "electronic_permittivity": 4.52, "refractive_index_at_589_nm": 2.23, "refractive_index_at_589_nm_by_polarisation": {"along a": 2.16, "along b": 2.28, "along c": 2.24}, "birefringence_at_long_wavelengths": 0.08, "birefringence_at_589_nm": 0.117, "abbe_number": 9.6, "onset_of_direct_absorption_at_1_per_μm_eV": 2.85, "onset_above_band_gap_eV": 0.05, "onset_of_direct_absorption_at_10_per_μm_eV": 3.01, "direct_absorption_at_589_nm_per_μm": 0, "efficiency_of_an_ideal_solar_cell_0.5_μm_thick_by_direct_absorption_percent": 6.3}, "ground_state": {"method": "r²SCAN+U", "program": "dft", "energy_above_hull_meV_per_atom": 76, "magnetic_order": "ferrimagnetic", "kind_of_order_is_decided_in_this_method": false}, "notes_on_the_results": {"notes": ["Spin–orbit coupling takes much of r²SCAN+U's gap, so this spectrum, which lacks it, may be far from the real one.", "Every transition is moved up by 2.55 eV, which makes the least direct gap 2.82 eV, as in HSE06. That is also its band gap, to within 0.02 eV.", "The transition across r²SCAN+U's least direct gap, at Γ, is forbidden or nearly so: its Kane energy 2|p|²/m is under 0.01 eV. No transition at that point up to 3.0 eV higher has a mean Kane energy of 1 eV.", "The polarisations' onsets lie close together: their spread, from where one reaches 1 per μm to where all do, is 0.03 eV.", "Up to 10 eV, the mean ε₂, smoothed by 0.1 eV, has 5 peaks, of which the lowest in energy and the most prominent are 3.7 at 3.2 eV, 0.97 at 4.6 eV, 1.6 at 5.5 eV and 4.6 at 6.9 eV.", "Sunlight (AM1.5G) offers 3.1 mA/cm² above the band gap of 2.80 eV, of which a film 500 nm thick on a mirror, with no reflection at its front, absorbs 2.8. With only the radiative loss of a perfect absorber with that gap, a film's efficiency would be 6.3%. That is as uncertain as the absorption near the edge.", "The shift exceeds the gap that it corrects, so the strength of the absorption near the edge is uncertain. Where that absorption is strong, the index is uncertain too, even at long wavelengths. In a magnet one shift for all transitions is crude, and those within an ion's own shell, which colour many such crystals, are missing. Its magnetic order, with its orbitals, has less symmetry than the given structure, and so adds to any difference between polarisations. Domains, or warmth, would average that part out. With Am, spin–orbit coupling could lower the edge by anything from almost nothing to about 1.2 eV, and no value from this spectrum is corrected for that. If p, d or f levels of Am form a band edge, spin–orbit coupling mixes them, which can brighten a weak or forbidden transition, though not one that parity forbids. r²SCAN+U misplaces the f levels of Am, so the transitions from or to them are unreliable.", "The order of its spins splits polarisations that the given structure makes alike, so the spread of the onsets is unsure, and the birefringence may owe something to that order.", "The remaining notes are on the crystal's structure and ground state.", "The lowest calculated mixture of competing phases rests on the fitted energy of Fe, with which that metal's compounds are usually off by 0.1 eV for each of its atoms, and seldom by over 0.3. Alloys and other metal-rich compounds of Fe are left out in r²SCAN+U, and one of them might lower the mixture.", "The magnetic order is undecided, since the lowest states are too close to rank with confidence.", "The gap depends on the order: in r²SCAN+U and on the same k-points, another state, with opposed spins and no net moment, has a gap that is 0.20 eV wider."]}, "run_times": {"this_property": ["HSE06 single point with band energies, 2 runs (14 atoms, 36 k-points, bands at 4 k-points, spin-polarised): 3.1 to 9.9 min each on 16 vCPUs (Intel Xeon).", "PBEsol+U single point, 2 runs (14 atoms, 18 k-points, spin-polarised): 20 to 41 s each on 4 vCPUs (Intel Xeon).", "PBEsol+U search for the lowest filling of the orbitals (14 atoms, 18 k-points, spin-polarised, light settings): 1.8 min on 4 vCPUs (Intel Xeon).", "r²SCAN+U single point with independent-particle optics, 2 runs (14 atoms, 200 k-points, spin-polarised): 65 s (1 k-point for the optics, 61 empty bands) and 12 min (85 empty bands, k·p interpolation between the k-points) on 16 vCPUs (Intel Xeon).", "Together these used 7.2 vCPU-hours."]}}